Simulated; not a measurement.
{"formula": "Ca2MgWO6", "space_group": "P2_1/c", "property": "point defect", "of": {"defect": "N on O's site", "site": ["O", "4e", 0.2589, 0.7162, 0.4509]}, "method": {"name": "DD-RSH-CAM supercell at one k-point, with the atoms held where r²SCAN left them after a search in PBEsol, and corrected for its size", "program": "VASP 6.6.1, with our DFT code for the band gap and the permittivities, and pydefect 0.10.1 for the correction", "known_error": "Four deep acceptors' levels were 0.4 to 1.2 eV deeper than measured."}, "notes": ["The remaining notes are on the crystal's structure and ground state.", "In a wide-gap oxide of Ti, V, Nb, Ta, Mo or W, the gap in r²SCAN is typically 0 to 15% below the measured edge of absorption, by our tests."], "caution": "Some of these results are doubtful; see the notes after them.", "values": {"host_band_gap_eV": 6.15, "stable_charges": [3, 2, -1], "further_charges_may_be_stable": true, "transition_levels": [{"charges": "+3/+2", "above_valence_band_eV": 2.15, "below_conduction_band_eV": 4.0}, {"charges": "+2/-1", "above_valence_band_eV": 2.98, "below_conduction_band_eV": 3.17}]}, "structure": {"cell": {"a": 5.402, "b": 5.556, "c": 9.396, "beta": 124.95}, "sites": [["Ca", "4e", 0.2362, 0.0509, 0.7478], ["Mg", "2a", 0, 0, 0], ["W", "2d", 0.5, 0, 0.5], ["O", "4e", 0.17, 0.1953, 0.4563], ["O", "4e", 0.2589, 0.7162, 0.4509], ["O", "4e", 0.3483, 0.0276, 0.2595]], "relaxed_in": "r²SCAN", "starting_structure": "a measured one from the Crystallography Open Database"}, "ground_state": {"method": "r²SCAN", "program": "our DFT code", "energy_above_hull_meV_per_atom": 0, "magnetic_order": "none"}, "notes_on_the_results": {"notes": ["Charges from +3 to −1 were calculated, in a supercell of 80 atoms whose images lie 10.8 Å apart. There, at one mean-value k-point, away from Γ, VASP relaxed 20 defect structures with PBEsol, and then, with r²SCAN, the best at each charge that the defect held. A relaxation stops, often at its first step in the second functional, once it is predicted to gain under 4 meV more in the first or 8 meV in the second, and that gain is counted. One that runs out of steps may have up to 50 meV left. The size correction (after Kumagai and Oba) uses a static permittivity of 18 to 21 by axis. Of three sites it is on the one that is lowest at a charge of −1, by 0.01 and 0.07 eV in PBEsol. Its other charges were started only there, and on another site its levels may differ.", "VASP then ran DD-RSH-CAM on five of the defect's structures and on the perfect cell, with the atoms held. Those are the states that were stable in r²SCAN or might become so, and the hybrid hasn't tested any other charge. The valence-band top is the perfect cell's highest level, moved by r²SCAN's step from its k-point to the true top, and the gap of 6.2 eV is DD-RSH-CAM's by our DFT code. These values leave out spin–orbit coupling, which narrows the ground state's gap by 0.08 eV. DD-RSH-CAM's share of exact exchange falls from 100% at short range to 24% at long range, which is the inverse of the crystal's electronic permittivity, and is half way between at 0.3 Å. Where a band edge is made of d levels whose shell isn't full, DD-RSH-CAM's gap can be far too wide: by 1 to 3 eV in the monoxides from MnO to NiO (Liu et al., 2020, J. Phys.: Condens. Matter 32, 015502). In our tests it is 0.7 eV too wide in TiO₂, whose shell is empty, and in LiCoO₂, whose cobalt has no moment, it is 6.5 eV where HSE06 gives 4.2.", "As the Fermi level rises through the gap, the defect's charge goes from +3 to +2, then −1. (+3/+2) lies 2.15 eV above the valence-band top and 4.00 eV below the conduction-band bottom. (+2/−1) lies 2.98 eV above the valence-band top and 3.17 eV below the conduction-band bottom. It takes more than one electron at once (negative U), and there the charge +1 lies 0.16 eV higher and 0 lies 0.13 eV higher.", "Counting from the valence-band top, the study from r²SCAN's energies, in HSE06's gap of 4.8 eV, has (+3/+2) at 1.10 eV; (+2/0) at 1.89 eV; (0/−1) at 1.97 eV. That puts (+3/+2) 3.75 eV, (+2/0) 2.96 eV and (0/−1) 2.88 eV below HSE06's conduction-band bottom.", "At a charge of −1, it has 1 W at 1.80 Å, 1 Mg at 2.09 Å and 1 Ca at 2.40 Å, where O had 1 W at 1.93 Å, 1 Mg at 2.09 Å and 1 Ca at 2.36 Å. At a charge of +2, with one unpaired electron and 59% of the atoms' spin on one N, it has 1 O at 1.36 Å, 1 W at 2.01 Å and 1 Ca at 2.44 Å, where O had 1 W at 1.93 Å, 1 Mg at 2.09 Å and 1 Ca at 2.36 Å (of which 1 Mg is now 3.31 Å away), and lies 1.3 Å off the site. At a charge of +3, it has 2 O at 1.41 to 1.50 Å, 1 W at 1.98 Å and 1 Ca at 2.42 Å, where O had 1 W at 1.93 Å, 1 Mg at 2.09 Å and 1 Ca at 2.36 Å (of which 1 Mg is now 3.65 Å away), and lies 1.5 Å off the site.", "At a charge of −1, DD-RSH-CAM leaves a force of 1.4 eV/Å, net of any in the perfect cell, on an atom, so that state might gain up to some tenths of an eV by relaxing.", "No charge more positive than +3 was calculated, though it may reach one, so a level may be missing. Only the nearest neighbours are listed, so longer bonds may be left out."]}, "run_times": {"this_property": ["Our DFT code, r²SCAN DFPT permittivity and Born charges with their ground state (20 atoms, 36 k-points, further k-points of its own for the field's response): 21 s on 16 vCPUs (AMD EPYC).", "Our DFT code, RPA@r²SCAN dielectric matrix at one q-point with its ground state (20 atoms, 2 k-points, 964 empty bands, 150 eV screening cutoff): 19 s on 16 vCPUs (AMD EPYC).", "Our DFT code, DD-RSH-CAM single point (20 atoms, 24 k-points): 52 s on 16 vCPUs (AMD EPYC).", "Our DFT code, DD-RSH-CAM's screened stand-in single point with band energies (20 atoms, 24 k-points, bands at 4 k-points): 85 s on 16 vCPUs (AMD EPYC).", "Our DFT code, r²SCAN single point (20 atoms, 36 k-points): 10 s on 4 vCPUs (AMD EPYC).", "Our DFT code, HSE06 single point with band energies (20 atoms, 24 k-points, bands at 4 k-points): 66 s on 16 vCPUs (AMD EPYC).", "Our DFT code, r²SCAN single point with band energies (20 atoms, 90 k-points, bands at 4 k-points): 12 s on 4 vCPUs (AMD EPYC).", "Our DFT code, r²SCAN DFPT Γ-point phonons, permittivity and Born charges with their ground state (20 atoms, 36 k-points, further k-points of its own for the field's response): 56 s on 16 vCPUs (AMD EPYC).", "pydefect, finite-size charge corrections, 26 runs: 1 to 4 s each on 4 vCPUs, summing to 62 s.", "Its runs, timed or not, include those on the perfect crystal, and the semilocal search for the defect's structures."]}}